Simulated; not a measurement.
{"formula": "Sr3Y2O6", "space_group": "I4/mmm", "property": "refractive index and optical absorption", "method": {"name": "r²SCAN by independent particles, moved to HSE06's gap, without excitons, local fields, phonons or spin–orbit coupling", "program": "dft", "known_error": "In our tests on 54 crystals with direct gaps over 1.2 eV, it missed the refractive index measured below the gap by 3% on average, while Abbe numbers were about a quarter too high, and absorption near the edge was often only half the measured."}, "notes": ["The remaining notes are on the crystal's structure and ground state.", "The gap in r²SCAN is typically 20 to 30% too narrow, by our tests."], "structure": {"cell": {"a": 4.294, "c": 20.371}, "sites": [["Sr", "2a", 0, 0, 0], ["Sr", "4e", 0, 0, 0.1824], ["Y", "4e", 0, 0, 0.4001], ["O", "4e", 0, 0, 0.2966], ["O", "8g", 0, 0.5, 0.0794]], "relaxed_in": "r²SCAN", "starting_structure": "a calculated one from the Open Quantum Materials Database"}, "values": {"refractive_index_at_long_wavelengths": 1.86, "electronic_permittivity": 3.46, "refractive_index_at_589_nm": 1.9, "refractive_index_at_589_nm_by_polarisation": {"across c": 1.87, "along c": 1.94}, "birefringence_at_long_wavelengths": 0.055, "birefringence_at_589_nm": 0.061, "abbe_number": 36, "onset_of_direct_absorption_at_1_per_μm_eV": 5.19, "onset_above_band_gap_eV": 1.11, "onset_of_direct_absorption_at_10_per_μm_eV": 5.65, "direct_absorption_at_589_nm_per_μm": 0, "efficiency_of_an_ideal_solar_cell_0.5_μm_thick_by_direct_absorption_percent": 0.0}, "ground_state": {"method": "r²SCAN", "program": "dft", "energy_above_hull_meV_per_atom": 179, "magnetic_order": "none"}, "notes_on_the_results": {"notes": ["Every transition is moved up by 0.93 eV, which makes the least direct gap 4.39 eV, as in HSE06. The band gap in HSE06 is 4.08 eV, and without phonons nothing is absorbed between the two.", "The transition across r²SCAN's least direct gap, at Γ, is weak: its Kane energy 2|p|²/m is 0.05 eV, as a mean over polarisations (0.07 across c and 0.00 along c). That is summed over the 4 transitions within about 0.03 eV of the lowest. The first transition at that point whose mean Kane energy is 1 eV or more lies 0.80 eV higher.", "Direct absorption that is under 1 per μm, but can still matter in a thick piece, begins at the least direct gap of 4.39 eV.", "The polarisations' onsets lie close together: their spread, from where one reaches 1 per μm to where all do, is 0.08 eV.", "Up to 11 eV, the mean ε₂, smoothed, has peaks of 4.4 at 7.4 eV and 5.4 at 8.3 eV.", "The onsets share the error of HSE06's gap. In our tests on crystals other than halides to which it gave 4 to 6 eV, HSE06 missed 14 measured band gaps by 0.4 eV on average, nearly always too narrow, and 28 edges of absorption by as much, either way."]}, "run_times": {"this_property": ["HSE06 single point with band energies (11 atoms, 25 k-points, bands at 4 k-points): 10 s on 16 vCPUs (AMD EPYC).", "r²SCAN single point with independent-particle optics, 2 runs (11 atoms, 100 k-points): 9 s (1 k-point for the optics, 45 empty bands) and 97 s (64 empty bands) on 4 vCPUs (AMD EPYC).", "Together these used 9.7 vCPU-minutes."]}}